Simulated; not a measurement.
{"formula": "C6H6Cl2FeN2S2", "space_group": "C2/c", "property": "electric field gradients and quadrupole couplings", "method": {"name": "r²SCAN+rVV10", "program": "dft", "known_error": "In our tests on 74 crystals, none a known magnet or with a U, 83 quadrupole couplings lay typically 10% from the measured ones, but small ones can be far off, and in four salts with nearly degenerate d orbitals Fe's Mössbauer splittings were mostly 1.6 to 3 times too large."}, "notes": ["The gradients are for atoms at rest. Vzz is the tensor's principal value of largest size. A coupling is the size of eQVzz/h, for the isotope's tabulated quadrupole moment Q (Stone, IAEA, INDC(NDS)-0833, 2021). A site's number counts its element's sites in the structure's order.", "The gradients are those of the magnetic state, whose order, uneven filling of the orbitals or slight distortion can give a site a gradient or an asymmetry that the structure's symmetry forbids. Where it makes a site's atoms differ, the largest is given. An NQR line leaves out the hyperfine field of that order, which would split it.", "Our tests had no ²H, and no ¹⁴N in a molecule. Where water or a CH₃, NH₃ or NH₄ group turns, a measured coupling is an average, and can be far smaller.", "The remaining notes are on the crystal's structure and ground state.", "Without a U, the gap in r²SCAN+rVV10 of a compound with moments on an open d shell can be several times too narrow.", "r²SCAN+rVV10 can choose the wrong magnetic order, or give one to a crystal that really has none."], "values": {"sites": {"Fe": {"Vzz_1e21_V_per_m2": 22.2, "asymmetry": 0.39}, "C1": {"Vzz_1e21_V_per_m2": -2.28, "asymmetry": 0.06}, "C2": {"Vzz_1e21_V_per_m2": -2.33, "asymmetry": 0.37}, "C3": {"Vzz_1e21_V_per_m2": -2.24, "asymmetry": 0.2}, "N": {"Vzz_1e21_V_per_m2": -6.03, "asymmetry": 0.08, "isotope": "14N", "quadrupole_coupling_size_MHz": 2.98, "highest_NQR_line_MHz": 2.29}, "H1": {"Vzz_1e21_V_per_m2": 2.9, "asymmetry": 0.07, "isotope": "2H", "quadrupole_coupling_size_MHz": 0.2, "highest_NQR_line_MHz": 0.153}, "H2": {"Vzz_1e21_V_per_m2": 2.91, "asymmetry": 0.07, "isotope": "2H", "quadrupole_coupling_size_MHz": 0.201, "highest_NQR_line_MHz": 0.154}, "H3": {"Vzz_1e21_V_per_m2": 2.87, "asymmetry": 0.07, "isotope": "2H", "quadrupole_coupling_size_MHz": 0.198, "highest_NQR_line_MHz": 0.152}, "S": {"Vzz_1e21_V_per_m2": 15.1, "asymmetry": 0.29, "isotope": "33S", "quadrupole_coupling_size_MHz": 25.4, "highest_NQR_line_MHz": 12.9}, "Cl": {"Vzz_1e21_V_per_m2": -7.1, "asymmetry": 0.34, "Vzz_axis": "at 89° to its shortest bond (to Fe)", "isotope": "35Cl", "quadrupole_coupling_size_MHz": 14.0, "highest_NQR_line_MHz": 7.15}}}, "structure": {"cell": {"a": 17.632, "b": 3.615, "c": 14.731, "beta": 95.48}, "sites": [["Fe", "4e", 0, 0.0394, 0.25], ["C", "8f", 0.0854, 0.1281, 0.0789], ["C", "8f", 0.1652, 0.0657, 0.6942], ["C", "8f", 0.2143, 0.0572, 0.6283], ["N", "8f", 0.092, 0.0394, 0.1659], ["H", "8f", 0.0331, 0.2259, 0.0428], ["H", "8f", 0.1788, 0.1486, 0.7643], ["H", "8f", 0.2257, 0.376, 0.3662], ["S", "8f", 0.1674, 0.0855, 0.0275], ["Cl", "8f", 0.064, 0.4632, 0.8468]], "relaxed_in": "r²SCAN+rVV10", "starting_structure": "a measured one from the Crystallography Open Database"}, "ground_state": {"method": "r²SCAN+rVV10", "program": "dft", "energy_above_hull_meV_per_atom": 281, "magnetic_order": "antiferromagnetic"}, "notes_on_the_results": {"notes": ["By Löwdin's projections, Cl's p orbital along the axis of Vzz holds 1.95 electrons, and the two across it 1.86 each on average. These counts move charge from anions to cations, so they compare only between sites with like neighbours, and to about 0.03 electron. In our tests an imbalance of under 0.2 electron followed the gradient poorly.", "The remaining notes are on the crystal's structure and ground state.", "Its volume ends 5% smaller than in the measured structure from which it began. The calculation leaves out thermal and zero-point expansion."]}, "run_times": {"this_property": ["r²SCAN+rVV10 single point with electric field gradients (76 atoms, 48 k-points, spin-polarised): 3.1 min on 16 vCPUs (AMD EPYC).", "r²SCAN+rVV10 single point (76 atoms, 48 k-points, spin-polarised): 3.9 min on 16 vCPUs (AMD EPYC).", "Together these used 1.9 vCPU-hours."]}}